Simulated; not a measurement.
{"formula": "LaBO3", "space_group": "P2_1/m", "property": "point defect", "of": {"defect": "Cl on O's site", "site": ["O", "2e", 0.8264, 0.25, 0.8836]}, "method": {"name": "r²SCAN supercell at one k-point, searched from several starting structures in PBEsol, relaxed in VASP, given its energies by single points in our DFT code, corrected for its size, and set against HSE06's band edges", "program": "VASP 6.6.1 for the supercells' structures, with our DFT code for their energies, our DFT code for the band edges and the permittivity, and pydefect 0.10.1 for the correction", "known_error": "Twenty donors' levels were 0.15 eV from measured ones on average, but the seven deeper than 0.1 eV were 0.4 off and the worst 1.4; formation energies were 0.5 eV off for Schottky and Frenkel pairs, nearly all in halides, and a like calculation of neutral oxygen vacancies was 0.8 eV off. All those tests but the oxygen vacancies' had VASP's energies for the supercells, and not our DFT code's. The cells weren't relaxed again in our DFT code, which would usually change the energies only slightly. A capture's relaxation and emission peak are more sensitive to that."}, "notes": ["Charges from +1 to −1 were calculated, in a supercell of 60 atoms whose images lie 10.0 Å apart. There, at one mean-value k-point, away from Γ, VASP relaxed twelve defect structures with PBEsol, and then, with r²SCAN, the best at each charge that the defect held. A relaxation stops, often at its first step in the second functional, once it is predicted to gain under 4 meV more in the first or 8 meV in the second, and that gain is counted. One that runs out of steps may have up to 50 meV left. The size correction (after Kumagai and Oba) uses a static permittivity of 11.9 to 17.5 by axis. Of two sites it is on the one that is lowest at a charge of +1, by 0.04 eV in PBEsol. Its other charges were started only there, and on another site its levels may differ.", "The remaining notes are on the crystal's structure and ground state.", "A real form can lie above another if it is made at high pressure or temperature. DFT can also misrank two forms, as r²SCAN puts rutile above anatase, and hcp Co above bcc.", "The gap in r²SCAN is typically 20 to 30% too narrow, by our tests."], "caution": "Some of these results are doubtful; see the notes after them.", "structure": {"cell": {"a": 4.188, "b": 5.09, "c": 6.339, "beta": 107.87}, "sites": [["La", "2e", 0.12, 0.25, 0.2756], ["B", "2e", 0.4974, 0.25, 0.753], ["O", "2e", 0.8264, 0.25, 0.8836], ["O", "4f", 0.3421, 0.0173, 0.6721]], "relaxed_in": "r²SCAN", "starting_structure": "a measured one from the Crystallography Open Database"}, "values": {"host_band_gap_eV": 6.25, "stable_charges": [1, 0, -1], "transition_levels": [{"charges": "+1/0", "above_valence_band_eV": 4.42, "below_conduction_band_eV": 1.84}, {"charges": "0/-1", "above_valence_band_eV": 4.58, "below_conduction_band_eV": 1.68}], "formation_energy_with_fermi_level_at_valence_band_top_eV": {"+1": -1.14, "0": 3.28, "-1": 7.86}, "formation_energy_with_fermi_level_in_mid_gap_eV": 1.99, "growth_for_these_energies": {"favours_the_defect": "most", "chemical_potentials_from_elements_at_0_K_eV": {"Cl": -2.65, "O": -4.3}, "in_equilibrium_with": ["solid B₆O from the Materials Project", "solid La₂B₄O₉ from the Materials Project", "solid LaOCl from the Materials Project"]}, "unpaired_electrons": {"+1": 0, "0": 1, "-1": 0}, "capture_of_a_carrier": {"charge_before": 0, "captures": "hole", "zero_phonon_line_eV": 4.42, "relaxation_energy_eV": 2.28, "mean_phonon_energy_meV": 77, "huang_rhys_factor": null, "classical_barrier_to_nonradiative_capture_eV": null, "emission_peak_if_radiative_eV": 2.13, "emission_width_at_300_K_eV": 1.04}}, "ground_state": {"method": "r²SCAN", "program": "our DFT code", "energy_above_hull_meV_per_atom": 16, "magnetic_order": "none"}, "notes_on_the_results": {"notes": ["Aligned by the mean electrostatic potential, HSE06's valence-band top lies 0.76 eV below r²SCAN's, and its conduction-band bottom 0.71 eV above r²SCAN's, whose gap is 4.78 eV with the supercell's settings. Unless it is said below, a deep level stays put while those edges move, so its depth changes by that edge's shift.", "The formation energies and levels are from single points in our DFT code with r²SCAN, at the same k-point, on the structures that VASP relaxed: the perfect cell's and the defect's at charges of +1, 0 and −1. The elements' energies are our DFT code's too, as the chemical potentials are. The structures, the spins, the orbitals that decide which states count and the relaxation that follows a capture are VASP's. So are r²SCAN's own gap and band edges above, and the energy by which the perfect crystal traps a carrier, which therefore compares only roughly with the energies here.", "At a charge of +1, it has 1 B at 1.92 Å and 1 La at 2.77 Å, where O had 1 B at 1.37 Å and 1 La at 2.41 Å, and lies 0.3 Å off the site. At a charge of 0, with one unpaired electron and 54% of the atoms' spin on one B, it has 2 B at 2.40 to 2.65 Å, 3 La at 2.70 to 2.87 Å and 4 O at 2.80 to 2.87 Å, where O had 1 B at 1.37 Å, 2 O at 2.38 Å and 3 La at 2.41 to 2.77 Å, and lies 0.6 Å off the site. At a charge of −1, it has 2 B at 2.46 to 2.67 Å, 3 La at 2.69 to 2.87 Å and 2 O at 2.75 Å, where O had 1 B at 1.37 Å and 3 La at 2.41 to 2.77 Å, and lies 1.0 Å off the site, and one B atom has moved 0.7 Å off its site.", "At a charge of 0 the defect can capture a hole from the valence-band top, which frees 4.42 eV. The atoms then move, by 4.2 amu^½ Å in mass-weighted distance, and give 2.28 eV to phonons, so the emission peaks at 2.13 eV. Of that relaxation, 0.46 eV is the correction for the cell's size, mostly for the ions' polarisation beyond it. The motion and its forces are only those within the cell. By the forces that set off that motion, the phonons' mean energy is 77 meV. That makes the band 0.99 eV wide at half its height in the cold, and 1.04 eV at 300 K. The classical barrier to capture and the Huang–Rhys factor are too sensitive to the small forces that were left on the initial structure to be given. Any error in HSE06's gap passes into these energies. Stiff modes rule the phonons' mean energy, so a Huang–Rhys factor made from it would be a lower bound. The hole is taken from its band's edge, though by this method it first traps itself in this crystal, by 0.56 eV, which would lower the zero-phonon line by as much. In our tests in GaN, this method's emission peaks were 0.15 to 0.9 eV too low.", "Much of the conduction-band bottom lies on La, whose 4f levels r²SCAN misplaces, so the defect's levels are less sure than usual.", "Cl₂ and O₂ are taken as no richer than at 1000 K and 1 bar, and all else is at 0 K. With the Fermi level less than 1.14 eV above the valence-band top its energy is below zero, so it would form until it had pushed the Fermi level back. The supercell's shape and volume were held, and the strain around this Cl reaches its images, so the formation energies may be too high or too low.", "The charge 0 is stable by only 0.08 eV, which is within this method's error, so it may not be stable at all. Only the nearest neighbours are listed, so longer bonds may be left out. HSE06 often makes so wide a gap too narrow, by a few tenths of an eV or, in the widest, by over 2 eV, so levels may lie further from one edge or both than is given, and one just inside the true gap may be missed. The edges' error also passes into the formation energies of charged states, and of those with a shallow or localised carrier.", "The remaining notes are on the crystal's structure and ground state.", "The crystal lies 16 meV per atom above another structure of this formula, a measured one (COD 2208746) in space group Pnma."]}, "run_times": {"this_property": ["Our DFT code, r²SCAN single point (10 atoms, 72 k-points): 7 s on 4 vCPUs (AMD EPYC).", "Our DFT code, HSE06 single point with band energies (10 atoms, 40 k-points, bands at 3 k-points): 35 s on 16 vCPUs (AMD EPYC).", "Our DFT code, r²SCAN single point with band energies (10 atoms, 144 k-points, bands at 4 k-points): 9 s on 4 vCPUs (AMD EPYC).", "Our DFT code, r²SCAN DFPT Γ-point phonons, permittivity and Born charges with their ground state (10 atoms, 72 k-points, further k-points of its own for the field's response): 13 s on 16 vCPUs (AMD EPYC).", "pydefect, finite-size charge corrections, 13 runs: 2 to 3 s each on 4 vCPUs (AMD EPYC), summing to 34 s.", "Our DFT code, r²SCAN single point, 4 runs (60 atoms, 1 k-point): from 15 s (charged cell) to 25 s (spin-polarised) on 4 vCPUs (Intel Xeon), summing to 83 s.", "Its runs, timed or not, include those on the perfect crystal, and any on an element, but not those behind its hull of competing phases."]}}